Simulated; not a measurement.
{"formula": "CuAl2S4", "space_group": "Fd-3m", "property": "electric field gradients and quadrupole couplings", "method": {"name": "r²SCAN", "program": "dft", "known_error": "In our tests on 74 crystals, none a known magnet or with a U, 83 quadrupole couplings lay typically 10% from the measured ones, but small ones can be far off, and in four salts with nearly degenerate d orbitals Fe's Mössbauer splittings were mostly 1.6 to 3 times too large."}, "notes": ["The gradients are for atoms at rest. Vzz is the tensor's principal value of largest size. A coupling is the size of eQVzz/h, for the isotope's tabulated quadrupole moment Q (Stone, IAEA, INDC(NDS)-0833, 2021).", "The gradients are those of the magnetic state, whose order, uneven filling of the orbitals or slight distortion can give a site a gradient or an asymmetry that the structure's symmetry forbids. Where it makes a site's atoms differ, the largest is given. An NQR line leaves out the hyperfine field of that order, which would split it."], "caution": "Some of these results are doubtful; see the notes after them.", "structure": {"origin_choice": 2, "cell": {"a": 9.901}, "sites": [["Cu", "8a", 0.125, 0.125, 0.125], ["Al", "16d", 0.5, 0.5, 0.5], ["S", "32e", 0.2573, 0.2573, 0.2573]], "relaxed_in": "r²SCAN", "starting_structure": "a calculated one from the Open Quantum Materials Database"}, "values": {"sites": {"Cu": {"Vzz_1e21_V_per_m2": 0.0}, "Al": {"Vzz_1e21_V_per_m2": -0.13, "asymmetry": 0.0, "Vzz_axis": "along ⟨111⟩", "isotope": "27Al", "quadrupole_coupling_size_MHz": 0.461, "highest_NQR_line_MHz": 0.138}, "S": {"Vzz_1e21_V_per_m2": 2.27, "asymmetry": 0.0, "isotope": "33S", "quadrupole_coupling_size_MHz": 3.8, "highest_NQR_line_MHz": 1.9}}}, "ground_state": {"method": "r²SCAN", "program": "dft", "energy_above_hull_meV_per_atom": 47, "magnetic_order": "antiferromagnetic", "kind_of_order_is_decided_in_this_method": false}, "notes_on_the_results": {"notes": ["Among the atoms of Al, Vzz lies along 4 different directions.", "By Löwdin's projections, Al's p orbital along the axis of Vzz holds 0.56 electrons, and the two across it 0.57 each on average. These counts move charge from anions to cations, so they compare only between sites with like neighbours, and to about 0.03 electron. In our tests an imbalance of under 0.2 electron followed the gradient poorly.", "At S, a coarser mesh of k-points may change the gradient by up to a quarter, or by 0.04 × 10²¹ V/m² where it is small.", "The remaining notes are on the crystal's structure and ground state.", "The magnetic order is undecided, since the lowest states are too close to rank with confidence. Only some starts reach its moments, and DFT often gives such a metal moments that the real one lacks, so this one's may not be real."]}, "run_times": {"this_property": ["r²SCAN single point with electric field gradients (14 atoms, 9×9×9 k-mesh, spin-polarised): 27 s on 16 vCPUs (AMD EPYC).", "r²SCAN single point with electric field gradients (14 atoms, 7×7×7 k-mesh, spin-polarised): 50 s on 4 vCPUs (AMD EPYC).", "r²SCAN single point (14 atoms, 7×7×7 k-mesh, spin-polarised): 65 s on 4 vCPUs (AMD EPYC).", "Together these used 15 vCPU-minutes."]}}